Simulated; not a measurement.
{"formula": "Ca3Pd9GeB2", "space_group": "P-3m1", "property": "Bader charges", "method": {"name": "r²SCAN, with Bader's analysis of the density", "program": "our DFT code", "known_error": "In our tests on over 100 crystals, our DFT code's and VASP's mean charges of an element differed by 0.01 e in the median, and by about 0.3 e at most, in perchlorates, where our DFT code's match a calculation with all the electrons."}, "notes": ["Sites are numbered by element in the order of the structure's list, and are given only where an element's atoms differ by 0.05 e or more.", "A Bader charge is not an oxidation state: in a salt it's usually smaller, and in an alloy it also counts how the atoms share the space.", "Our own script averages the atoms' charges, and gives any maximum of the density on a bond between two like atoms of a non-metal or metalloid to those atoms.", "Electrons between the atoms, as in an electride, count as an atom's unless the density has a maximum there."], "structure": {"cell": {"a": 5.805, "c": 8.743}, "sites": [["Ca", "1a", 0, 0, 0], ["Ca", "2d", "1/3", "2/3", 0.3779], ["Pd", "3e", 0.5, 0, 0], ["Pd", "6i", 0.1638, 0.8362, 0.7172], ["Ge", "1b", 0, 0, 0.5], ["B", "2d", "1/3", "2/3", 0.8505]], "relaxed_in": "r²SCAN", "starting_structure": "a calculated one from the Alexandria database"}, "values": {"mean_charges_e": {"Ca": 1.42, "Pd": -0.49, "Ge": -0.01, "B": 0.1}, "charges_of_unlike_sites_e": {"Ca1": 1.36, "Ca2": 1.45, "Pd1": -0.34, "Pd2": -0.57}, "mean_basin_volumes_Å3": {"Ca": 13.2, "Pd": 20.5, "Ge": 17.5, "B": 6.6}}, "ground_state": {"method": "r²SCAN", "program": "our DFT code", "energy_above_hull_meV_per_atom": 71, "magnetic_order": "none"}, "run_times": {"this_property": ["Our DFT code, r²SCAN single point with Bader charges (15 atoms, 450 k-points): 19 s on 16 vCPUs (AMD EPYC)."]}}